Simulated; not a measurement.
{"formula": "TeSeO4", "space_group": "Cc", "property": "point defect", "of": {"defect": "Sn on Te's site"}, "method": {"name": "r²SCAN supercell at one k-point, searched from several starting structures in PBEsol, relaxed in VASP, given its energies by single points in our DFT code, corrected for its size, and set against HSE06's band edges", "program": "VASP 6.6.1 for the supercells' structures, with our DFT code for their energies, our DFT code for the band edges and the permittivity, and pydefect 0.10.1 for the correction", "known_error": "This sort of defect wasn't checked systematically, but donors' levels deeper than 0.1 eV were 0.4 eV from measured ones on average, and anion vacancies' 0.6 eV; formation energies were 0.5 eV off for Schottky and Frenkel pairs, nearly all in halides, and a like calculation of neutral oxygen vacancies was 0.8 eV off. All those tests but the oxygen vacancies' had VASP's energies for the supercells, and not our DFT code's. The cells weren't relaxed again in our DFT code, which would usually change the energies only slightly. A capture's relaxation and emission peak are more sensitive to that."}, "notes": ["The remaining notes are on the crystal's structure and ground state.", "The gap in r²SCAN is typically 20 to 30% too narrow, by our tests.", "With spin–orbit coupling a gap in r²SCAN is usually too narrow, so it needn't be nearer the real one than the gap without."], "caution": "Some of these results are doubtful; see the notes after them.", "structure": {"cell": {"a": 8.078, "b": 12.558, "c": 4.462, "beta": 123.4}, "sites": [["Te", "4a", 0, 0.1107, 0], ["Se", "4a", 0.0014, 0.3777, 0.2583], ["O", "4a", 0.1881, 0.3902, 0.1809], ["O", "4a", 0.3146, 0.1068, 0.3123], ["O", "4a", 0.498, 0.4528, 0.885], ["O", "4a", 0.4988, 0.2544, 0.8238]], "relaxed_in": "r²SCAN", "starting_structure": "a measured one from the Crystallography Open Database"}, "values": {"host_band_gap_eV": 4.19, "stable_charges": [0, -2], "further_charges_may_be_stable": true, "transition_levels": [{"charges": "0/-2", "above_valence_band_eV": 2.54, "below_conduction_band_eV": 1.65}], "formation_energy_with_fermi_level_at_valence_band_top_eV": {"0": 1.15, "-1": 3.87, "-2": 6.23}, "formation_energy_with_fermi_level_in_mid_gap_eV": 1.15, "growth_for_these_energies": {"favours_the_defect": "most", "chemical_potentials_from_elements_at_0_K_eV": {"Sn": -3.63, "Te": -0.99}, "in_equilibrium_with": ["solid Te₃SeO₈ from the Materials Project", "solid Sn(SeO₃)₂ from the Materials Project"]}, "capture_of_a_carrier": {"charge_before": -2, "captures": "hole", "zero_phonon_line_eV": 2.36, "relaxation_energy_eV": 1.23, "mean_phonon_energy_meV": 44, "huang_rhys_factor": 27.7, "classical_barrier_to_nonradiative_capture_eV": 0.26, "emission_peak_if_radiative_eV": 1.13, "emission_width_at_300_K_eV": 0.66}}, "ground_state": {"method": "r²SCAN", "program": "our DFT code", "energy_above_hull_meV_per_atom": 0, "magnetic_order": "none"}, "notes_on_the_results": {"notes": ["Charges from 0 to −2 were calculated, in a supercell of 60 atoms whose images lie 9.8 Å apart. There, at one mean-value k-point, away from Γ, VASP relaxed eight defect structures with PBEsol, and then, with r²SCAN, the best at each charge that the defect held. A relaxation stops, often at its first step in the second functional, once it is predicted to gain under 4 meV more in the first or 8 meV in the second, and that gain is counted. One that runs out of steps may have up to 50 meV left. The size correction (after Kumagai and Oba) uses a static permittivity taken as 7 to 165 by axis. In our DFT code's perturbation theory with r²SCAN a polar vibration is too near zero in frequency to fix the permittivity, and that vibration is taken as real and very soft. Of two sites it is on the one that is lowest at a charge of −2, by 0.02 eV in PBEsol. Its other charges were started only there, and on another site its levels may differ.", "Aligned by the mean electrostatic potential, HSE06's valence-band top lies 0.49 eV below r²SCAN's, and its conduction-band bottom 0.32 eV above r²SCAN's, whose gap is 3.39 eV with the supercell's settings. These values leave out spin–orbit coupling, which narrows the ground state's gap by 0.13 eV. Unless it is said below, a deep level stays put while those edges move, so its depth changes by that edge's shift.", "The formation energies and levels are from single points in our DFT code with r²SCAN, at the same k-point, on the structures that VASP relaxed: the perfect cell's and the defect's at charges of 0, −1 and −2. The elements' energies are our DFT code's too, as the chemical potentials are. The structures, the spins, the orbitals that decide which states count and the relaxation that follows a capture are VASP's. So are r²SCAN's own gap and band edges above, and the energy by which the perfect crystal traps a carrier, which therefore compares only roughly with the energies here.", "The level (0/−2) takes more than one electron at once (negative U), and there the charge −1 lies 0.18 eV higher.", "At a charge of −2, it has 5 O at 2.17 to 2.52 Å, where Te had 5 O at 1.90 to 2.23 Å, and lies 0.3 Å off the site. At a charge of 0, it has 6 O at 2.03 to 2.45 Å, where Te had 5 O at 1.90 to 2.23 Å.", "At a charge of −2 the defect can capture a hole from the valence-band top, which frees 2.36 eV. The atoms then move, by 5.2 amu^½ Å in mass-weighted distance, and give 1.23 eV to phonons, so the emission peaks at 1.13 eV. Of that relaxation, 0.34 eV is the correction for the cell's size, mostly for the ions' polarisation beyond it. The motion and its forces are only those within the cell. By the forces that set off that motion, the phonons' mean energy is 44 meV, and so the Huang–Rhys factor is 28. That makes the band 0.55 eV wide at half its height in the cold, and 0.66 eV at 300 K. The two states' parabolas cross 0.26 eV up, which is the classical barrier to capture without light. Any error in HSE06's gap passes into these energies. This capture is at the level (−1/−2), 2.36 eV above the valence-band top and 1.83 eV below the conduction-band bottom. That isn't among the levels above, since the state at a charge of −1 misses being stable by 0.18 eV where it comes nearest. In that state, with one unpaired electron and 49% of the atoms' spin on one Sn, it has 5 O at 2.06 to 2.23 Å, where Te had 5 O at 1.90 to 2.23 Å. Stiff modes rule the phonons' mean energy, so the Huang–Rhys factor is a lower bound. The hole is taken from its band's edge, though by this method it first traps itself in this crystal, by 0.54 eV, which would lower the zero-phonon line by as much. In our tests in GaN, this method's emission peaks were 0.15 to 0.9 eV too low.", "No run was made at a positive charge, since the search stops where PBEsol shows no level of the defect's own for more holes, so such a state isn't ruled out.", "O₂ is taken as no richer than at 1000 K and 1 bar, and all else is at 0 K. With the Fermi level less than 1.08 eV below the conduction-band bottom its energy is below zero, so it would form until it had pushed the Fermi level back.", "Only the nearest neighbours are listed, so longer bonds may be left out. HSE06 often makes so wide a gap too narrow, by a few tenths of an eV or, in the widest, by over 2 eV, so levels may lie further from one edge or both than is given, and one just inside the true gap may be missed. The edges' error also passes into the formation energies of charged states, and of those with a shallow or localised carrier.", "The remaining notes are on the crystal's structure and ground state.", "The crystal's structure is within 0.1 Å of space group Ima2.", "The crystal's relaxation began in space group P1 with 12 atoms in the primitive cell, and ended within 0.03 Å of the higher symmetry of space group Cc."]}, "run_times": {"this_property": ["Our DFT code, r²SCAN single point, 5 runs: from 9 s (12 atoms, 45 k-points) to 1.9 min (60 atoms, 1 k-point, spin-polarised, charged cell) on 4 vCPUs, summing to 4.4 min.", "Our DFT code, r²SCAN single point (12 atoms, 210 k-points): 10 s on 16 vCPUs (AMD EPYC).", "Our DFT code, HSE06 single point with band energies (12 atoms, 45 k-points, bands at 6 k-points): 77 s on 16 vCPUs (AMD EPYC).", "Our DFT code, r²SCAN single point with band energies (12 atoms, 112 k-points, bands at 4 k-points): 23 s on 4 vCPUs (AMD EPYC).", "Our DFT code, r²SCAN DFPT Γ-point phonons, permittivity and Born charges with their ground state (12 atoms, 45 k-points, 256-point k-mesh for the density and further k-points of its own for the field's response): 62 s on 16 vCPUs (AMD EPYC).", "Our DFT code, r²SCAN DFPT Γ-point phonons with their ground state (12 atoms, 200 k-points): 77 s on 16 vCPUs (AMD EPYC).", "pydefect, finite-size charge corrections, 9 runs: 2 to 3 s each on 4 vCPUs (AMD EPYC), summing to 25 s.", "Its runs, timed or not, include those on the perfect crystal, and any on an element, but not those behind its hull of competing phases."]}}